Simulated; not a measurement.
{"formula": "Sc2AuZn16", "space_group": "R3m", "property": "Bader charges", "method": {"name": "r²SCAN, with Bader's analysis of the density", "program": "our DFT code", "known_error": "In our tests on over 100 crystals, our DFT code's and VASP's mean charges of an element differed by 0.01 e in the median, and by about 0.3 e at most, in perchlorates, where our DFT code's match a calculation with all the electrons."}, "notes": ["Sites are numbered by element in the order of the structure's list, and are given only where an element's atoms differ by 0.05 e or more.", "A Bader charge is not an oxidation state: in a salt it's usually smaller, and in an alloy it also counts how the atoms share the space.", "Our own script averages the atoms' charges, and gives any maximum of the density on a bond between two like atoms of a non-metal or metalloid to those atoms.", "Electrons between the atoms, as in an electride, count as an atom's unless the density has a maximum there.", "The values leave out spin–orbit coupling."], "values": {"mean_charges_e": {"Sc": 1.54, "Au": -1.0, "Zn": -0.13}, "charges_of_unlike_sites_e": {"Zn1": -0.01, "Zn2": -0.12, "Zn3": -0.05, "Zn4": -0.21, "Zn5": -0.15}, "mean_basin_volumes_Å3": {"Sc": 12.8, "Au": 21.8, "Zn": 14.9}}, "structure": {"cell": {"a": 8.767, "c": 12.89}, "sites": [["Sc", "3a", 0, 0, 0], ["Sc", "3a", 0, 0, 0.33], ["Au", "3a", 0, 0, 0.5631], ["Zn", "3a", 0, 0, 0.7701], ["Zn", "9b", 0.1607, 0.8393, 0.1515], ["Zn", "9b", 0.1687, 0.8313, 0.4993], ["Zn", "9b", 0.1723, 0.8277, 0.8469], ["Zn", "18c", 0.0312, 0.3639, 0.3323]], "relaxed_in": "r²SCAN", "starting_structure": "a calculated one from the Alexandria database"}, "ground_state": {"method": "r²SCAN", "program": "our DFT code", "energy_above_hull_meV_per_atom": 2, "magnetic_order": "none"}, "run_times": {"this_property": ["Our DFT code, r²SCAN single point with Bader charges (19 atoms, 400 k-points): 29 s on 16 vCPUs (AMD EPYC)."]}}